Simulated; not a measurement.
{"defect": "Zn in place of Ga", "passivant": "H", "place": "3.4 Å into the In₀.₅Ga₀.₅As from interface 1, the upper cation-terminated (001) face of In₀.₅Ga₀.₅As under Al₂O₃", "stack": "Al₂O₃ on cation-terminated In₀.₅Ga₀.₅As(001)", "series": ["H beside an impurity on one Ga site of In₀.₅Ga₀.₅As (at Ga86) in a stack of Al₂O₃ on cation-terminated In₀.₅Ga₀.₅As(001), by the impurity"], "model": "The clean cell has 262 atoms and is 11.8 × 11.7 Å in the plane. It repeats 19 Å of In₀.₅Ga₀.₅As and 13 Å of amorphous Al₂O₃, with no vacuum. The cell is a periodic stack of 19 Å of In₀.₅Ga₀.₅As(001), at its own r²SCAN lattice in the plane, and 13 Å of amorphous Al₂O₃, of about 3.2 g/cm³. The alloy is ordered, with In and Ga in alternate planes that are normal to the interface. The channel's two faces have 19 In–O, 14 Ga–O and 2 Ga–H bonds. The film has just enough oxygen to close every shell. The learned potentials NEP89 and PET-MAD melted the film and cooled it over about 140 ps, with restraints that kept the faces' chosen bonds, the layers and a small dipole, and kept it from crystallising. It was chosen from several such quenches for a clean gap and a weak field in the channel, in r²SCAN. r²SCAN made and undid 12 defects in it, to let it settle, and relaxed its atoms and its period. A real interface has many local structures, and this is only one model. The disorder of so small a cell leaves a built-in field of about 0.5 V/nm in the film, in HSE06, which shifts its levels with depth.", "method": "Plane-wave PAW DFT in our DFT code, with waves that fade out about a cutoff of 510 eV and end at 561, the one k-point (¼, ¼, ¼) and 0.01 eV of Gaussian smearing. The meta-GGA r²SCAN and the screened hybrid HSE06 each relaxed all the atoms, at a fixed lattice. The learned potential PET-MAD, which knows no charge, relaxed 46 starts of the bare defect and 88 with the passivant, and proposed their forms. Rough neutral single points, and then the relaxed states' orbitals, suggested which charges could be stable with the Fermi level between about -0.2 and 1.2 eV on HSE06's scale below. No charge past ±4 was tried, nor past ±2 in a cell that differs from the clean one only by an O atom or an added H. r²SCAN relaxed the likeliest forms, and any that were built by rule, with the charge +1, 0 or −1 when bare and 0, −1 or −2 with the passivant. In each charge that the bare defect or the passivated one held, it also relaxed any new form among the lowest two that another learned potential found from those forms and 32 or more distortions. For the bare and the passivated defect that search had two rounds, whose starts and forms are counted together, repeats included. The second had more and other distortions, and handed up to twice as many forms to r²SCAN. HSE06 relaxed the lowest of them, and further starts. Each charge's lowest state was then solved again with a free spin and a search for lower electronic states. A charge counts only if it stays at the defect, and its periodic images are removed by this study's own solution of Komsa and Pasquarello's model for layered dielectrics. The single points are only of the charges that HSE06 holds. So small a cell can't show a shallow level. A layer's band edges are calculated apart, in the same functional on a k-mesh, and lined up by the potential at its inner atoms. They are the bulk material's, and lack a thin layer's confinement, though a monolayer's are those of the lone sheet. A crystal's have r²SCAN's shift from spin–orbit coupling, which nothing else has, and a glass's lie in the tails of its bands. No energy has vibrations or temperature.", "known_errors": "Against 10 measured activation energies of H₂'s reaction with dangling bonds and of the H's loss, with zero-point terms, HSE06 was 0.35 eV off on average (16% of their size). That missed our marks, but beat predicting no change between like cases. The others' mean misses were: HISS 0.36 eV (17%), r²SCAN 0.39 eV (18%). At the Si and Ge of a channel, its barriers counted from H₂ in the gas were on average 0.33 eV too low (21%), and its energies to free an H atom 0.48 eV too high (18%). Some of the measured barriers count from H₂ dissolved in the oxide, which could move that first error by 0.1 eV (6%) either way. Those are all in Si, SiGe, SiC or SiO₂, and no other material's, passivant's or step's energy was checked. r²SCAN's anharmonic X–H stretches were on average 2.6% from 12 measured ones, some of them on free surfaces. That failed our check, as it did no better between like cases than predicting no change. Against 10 measured levels of dangling bonds at Si and SiC under SiO₂, HSE06 was 0.58 eV off on average (28% of the gap). That failed our check, as it did no better between like cases than predicting no change. On Si its +1/0 levels were on average 0.31 eV too low (28%), and its 0/−1 levels 0.13 eV too high (12%). On SiC those of a C adatom over a second-layer C, which may not be the measured centre, were 2.01 eV too high (62%). Against 46 measured levels of main-group defects in bulk crystals, placed in the middle of such stacks' channels, HSE06 gave a value for 43, and was 0.13 eV off on average (7% of the gap). That missed our marks, but beat predicting no change between like cases. Against 24 measured levels of transition metals placed likewise, HSE06 was 0.18 eV off on average (13% of the gap). That passed our check. Against 9 measured levels in insulators, which are less surely assigned, HSE06 gave a value for 7, and was 0.54 eV off on average (8% of the insulator's calculated gap), mostly too low. That missed our marks, but beat predicting no change between like cases. Against 36 measured valence offsets at insulators, HSE06 was 0.73 eV off on average (36% of their size), mostly too low. That missed our marks, but beat predicting no change between like cases. HSE06's isotropic hyperfine couplings were a median of 22% from 9 measured ones. That missed our marks, but beat predicting no change between like cases. This stack's HSE06 barrier for holes from In₀.₅Ga₀.₅As into amorphous Al₂O₃, as a mean over its interfaces, is 0.50 eV (19%) under one laboratory's measurement. This stack's HSE06 barrier for electrons from the valence edge of In₀.₅Ga₀.₅As into amorphous Al₂O₃, as a mean over its interfaces, is 0.08 eV (2%) under the median of 2 laboratories' measurements. A 4×4 k-mesh moved r²SCAN's formation energies of seven defects by up to 0.03 eV (about 1%) in a stack on Si that is 12 Å wide, and a Si vacancy's by 0.18 eV (about 5%) in one of 11 Å. The search for forms had one round unless the method says two, and it can miss a lower one, above all in a glass. After one round, a harder search put some charge over 0.1 eV lower in r²SCAN in 18 of 70 random defects, by 0.55 eV on average (19% of those formation energies) and up to 1.3. After two, a third round did so in 8 of 50 others, by 0.47 eV on average (23% of those formation energies) and up to 1.0. A state with fewer than two unpaired electrons had our DFT code's light search for lower electronic states, and its standard one lowered none of 180 such states. In 139 defects, VASP's r²SCAN levels on the same structures differed by 0.02 eV on average (0.8% of the first layer's HSE06 gap). In 73 cases drawn at random, a wider search from another seed found a passivated form over 0.1 eV lower in r²SCAN for 21, by up to 3.44 eV (74% of its binding energy). In 69 cases, VASP's r²SCAN binding energy on the same structures differed by 0.03 eV on average (0.5%).", "notes": ["The lone interstitial: In HSE06's charge +1 it brings the new bond As58–H263.", "Bare: At a level outside the gap of In₀.₅Ga₀.₅As, one of the two charges would in time give its carrier to those bands. It stays at the defect here, since this thin cell's gap is wider or its own atoms hold it.", "With the passivant: None of the other charges that were tried gave HSE06 a deep level in that range. This cell can't show a shallow level."], "conventions": "Edges, levels and orbitals count from each functional's own valence edge of In₀.₅Ga₀.₅As, where that layer comes nearest to the bare defect, though a lone interstitial inside that layer counts from the edge at its own place. A built-in field makes that edge vary with depth, which moves any energy that changes the charge. A binding energy is what it takes to remove the passivant, and a reaction energy is negative where passivation gives energy off. An energy at an edge or at mid-gap has the Fermi level there in In₀.₅Ga₀.₅As, and each defect in its lowest held charge. Atoms keep their numbers in the clean stack, added ones follow those, and z runs across the layers. Each near atom is at its periodic image nearest the defect, so a bond may cross the cell's edge. An IAO charge is an atom's charge in our DFT code's intrinsic atomic orbitals.", "band_edges_eV": {"HSE06": {"In₀.₅Ga₀.₅As": {"valence": 0.0, "conduction": 0.52}, "amorphous Al₂O₃": {"valence": -2.38, "conduction": 3.06}}, "HISS": {"In₀.₅Ga₀.₅As": {"valence": 0.0, "conduction": 0.84}, "amorphous Al₂O₃": {"valence": -2.89, "conduction": 3.62}}, "TASK": {"In₀.₅Ga₀.₅As": {"valence": 0.0, "conduction": 0.83}, "amorphous Al₂O₃": {"valence": -1.92, "conduction": 4.2}}, "r²SCAN": {"In₀.₅Ga₀.₅As": {"valence": 0.0, "conduction": 0.19}, "amorphous Al₂O₃": {"valence": -1.76, "conduction": 2.61}}, "G₀W₀ from HSE06, in the bulk crystal, on HSE06's scale, with no like correction to the defect's levels": {"known_error": "G₀W₀'s edges aren't shown to be better than the hybrids'. It has no vertex terms or vibrations, its gap of Si is 1.41 eV, or 26% over the 1.12 measured at room temperature, and a start from r²SCAN made seven crystals' gaps 6 to 15% narrower.", "In₀.₅Ga₀.₅As": {"valence": -0.53, "conduction": 0.14}}}, "binding_energy_eV": {"against a free H atom": {"at the valence edge": {"HSE06": 2.35, "HISS": 2.56, "r²SCAN": 2.22}, "at mid-gap": {"HSE06": 2.09, "HISS": 2.14, "r²SCAN": 2.12}, "at the conduction edge": {"HSE06": 1.83, "HISS": 1.72, "r²SCAN": 2.03}}, "against interstitial H, as found at one place 7.3 Å into the In₀.₅Ga₀.₅As": {"at the valence edge, where HSE06 gives that the charge +1": {"HSE06": 0.75, "r²SCAN": 0.72}, "at mid-gap, where HSE06 gives that the charge +1": {"HSE06": 0.75, "r²SCAN": 0.72}, "at the conduction edge, where HSE06 gives that the charge +1": {"HSE06": 0.75, "r²SCAN": 0.72}}}, "reaction_energy_at_mid-gap_eV": {"exchanging atoms with H₂ molecules": {"HSE06": 0.17, "HISS": 0.12, "r²SCAN": 0.21}}, "effect on the gap of In₀.₅Ga₀.₅As": {"bare, it has the charge −1 across the gap, as a fixed charge or an ionised acceptor; with the passivant, it is neutral across the gap": ["HSE06", "HISS", "r²SCAN"]}, "lowest_held_charges_as_the_Fermi_level_rises_through_that_gap": {"bare": {"HSE06": ["−1"], "HISS": ["−1"], "TASK": ["−1"], "r²SCAN": ["−1"]}, "passivated": {"HSE06": ["0"], "HISS": ["0"], "r²SCAN": ["0"]}}, "charge_transition_levels_eV": {"bare": {"+1/−1": {"HSE06": -0.15, "HISS": -0.07, "TASK": -0.33, "r²SCAN": -0.37}}, "passivated": "No deep level was found."}, "agreement_of_the_functionals": {"spread_of_the_binding_energy_at_mid-gap": "0.05 eV, or 2% of HSE06's binding energy", "all_give_the_reaction_with_the_elements_one_sign": true, "all_give_one_effect_on_the_gap": true}, "bare_at_mid-gap_in_HSE06": [{"charge": "−1", "net_spin_moment_mu_B": 0, "atoms": [{"atom": "Zn263", "bonds_angstrom": {"As95": 2.457, "As80": 2.467, "As77": 2.471, "As94": 2.48}, "bond_angles_degrees": [103.3, 107.5, 108.8, 111.0, 111.7, 114.0], "iao_charge": 1.25}], "new_bonds_angstrom": {"As77–Zn263": 2.47, "As80–Zn263": 2.47, "As94–Zn263": 2.48, "As95–Zn263": 2.46}, "largest_move_of_a_host_atom_angstrom": {"within 5 Å": 0.05, "beyond": 0.09}, "included_correction_for_periodic_images_eV": 0.05}], "passivated_in_HSE06": [{"charge": "0", "net_spin_moment_mu_B": 0, "atoms": [{"atom": "Zn263", "bonds_angstrom": {"As95": 2.394, "As94": 2.407, "As80": 2.407}, "bond_angles_degrees": [112.8, 118.4, 125.4], "iao_charge": 1.21}, {"atom": "H264", "bonds_angstrom": {"As77": 1.515}, "iao_charge": -0.09}], "new_bonds_angstrom": {"As77–H264": 1.51, "As80–Zn263": 2.41, "As94–Zn263": 2.41, "As95–Zn263": 2.39}, "largest_move_of_a_host_atom_angstrom": {"within 5 Å": 0.44, "beyond": 0.11}, "included_correction_for_periodic_images_eV": 0.0, "near_atoms_angstrom": {"Zn263": [0.49, -0.64, 0.6], "H264": [-0.49, 0.64, -0.6], "As77": [-1.47, 1.47, -1.41], "As80": [1.51, -1.89, -1.18], "As94": [1.58, 1.05, 1.93], "As95": [-1.43, -1.57, 1.69], "Ga70": [0.16, 2.75, -2.74], "In69": [-2.88, -0.35, -2.69], "In85": [-2.95, 2.68, 0.42], "In65": [3.09, -0.34, -2.57], "Ga102": [0.04, 2.24, 3.41], "In81": [3.1, 2.63, 0.47], "Ga72": [0.13, -3.32, -2.61], "Ga104": [-0.12, -3.24, 2.86], "As78": [1.51, 4.05, -1.1], "As62": [1.5, 1.13, -4.07], "In83": [2.99, -3.36, 0.4], "As93": [-1.2, 3.96, 1.89], "In97": [3.45, -0.07, 3.4]}}], "hydrogen's_vibrations_in_r²SCAN": {"charge": "0", "stretches_with_only_that_bond's_atoms_moving_per_cm": [{"bond": "As77–H264", "length_angstrom": 1.52, "with_H": {"harmonic": 2106, "anharmonic_fundamental": 2048}, "with_D": {"harmonic": 1500, "anharmonic_fundamental": 1468}}], "harmonic_modes_of_its_H_with_all_other_atoms_held_per_cm": [407, 485, 2095], "their_zero_point_energy_eV": {"H": 0.185, "D": 0.131}}, "higher_forms_with_the_passivant": {"charge 0": {"r²SCAN": [{"eV_higher": 0.04, "net_spin_moment_mu_B": 0, "new_bonds_angstrom": {"As77–Zn263": 2.4, "As80–H264": 1.52, "As94–Zn263": 2.39, "As95–Zn263": 2.4}}, {"eV_higher": 0.47, "net_spin_moment_mu_B": 0, "new_bonds_angstrom": {"As77–Zn263": 2.46, "As78–H264": 1.53, "As80–Zn263": 2.44, "In81–H264": 2.08, "As94–Zn263": 2.49, "As95–Zn263": 2.45}, "broken_bonds_angstrom": {"As78–In81": 3.51}}]}}, "run_times": ["r²SCAN relaxation in our DFT code, 32 runs (262 to 263 atoms): 151 to 1,150 s each on 16 vCPUs (AMD EPYC, Intel Xeon, Intel Xeon 6975P-C).", "search of the defect's forms with the learned potential PET-MAD, 6 runs (262 to 263 atoms): 100 to 561 s each on 16 vCPUs (AMD EPYC, Intel Xeon).", "r²SCAN single point with a search for lower states in our DFT code, 4 runs (262 to 263 atoms): 114 to 402 s each on 32 vCPUs (AMD EPYC, AMD EPYC 9755, Intel Xeon).", "r²SCAN rough single points on the proposed forms in our DFT code, 17 runs (262 to 263 atoms): 65 to 519 s each on 16 vCPUs (AMD EPYC, AMD EPYC 9755, Intel Xeon).", "r²SCAN relaxation in our DFT code, 34 runs (262 to 263 atoms): 13 to 42 s each on one H100.", "relaxations with a learned potential, and not DFT, 16 runs (262 to 263 atoms): 5 to 15 s each on one shared H100.", "r²SCAN single point with a search for lower states in our DFT code, 6 runs (262 to 263 atoms): 15 to 19 s each on one H100.", "HSE06 relaxation in our DFT code, 6 runs (262 to 263 atoms): 295 to 912 s each on 32 vCPUs (AMD EPYC, AMD EPYC 9755, Intel Xeon).", "HSE06 single point with a search for lower states in our DFT code (262 atoms): 55 s on one H200.", "HSE06 relaxation in our DFT code, 9 runs (262 to 263 atoms): 20 to 61 s each on one H100.", "HSE06 single point with a search for lower states in our DFT code, 3 runs (262 to 263 atoms): 55 to 71 s each on one H100.", "HISS single point with a search for lower states in our DFT code, 4 runs (262 to 263 atoms): 71 to 74 s each on one H100.", "TASK single point with a search for lower states in our DFT code, 2 runs (262 atoms): 16 s each on one H100.", "TASK single point with a search for lower states in our DFT code (262 atoms): 143 s on 32 vCPUs (AMD EPYC).", "r²SCAN displacements of hydrogen in our DFT code (263 atoms): 1,136 s on 16 vCPUs (AMD EPYC 9755).", "HSE06 single point with a search for lower states in our DFT code, 3 runs (263 atoms): 969 to 1,308 s each on 60 vCPUs (AMD EPYC, Intel Xeon)."]}